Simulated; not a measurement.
{"material": "amorphous La₆₁Hf₃₄Ta₅ oxide", "nominal_atomic_percent": {"Hf": 12.5, "La": 22.43, "O": 63.24, "Ta": 1.84}, "how_its_cells_were_made": "The learned potential PET-MAD-S 1.6 cooled 6 melts of about 99 atoms (starting temperature 4200 to 4500 K) at 93 to 99 K/ps, with its pressure corrected to DFT's, to 45% of their starting temperature, and then to 300 K in a few ps. VASP, in r²SCAN+rVV10 without spin, then relaxed each glass's atoms and volume at 0 K. Springs kept the hot anions from pairing. So fast a quench leaves more disorder than a real glass has, and the composition may really crystallise or unmix.", "cell": "Number 4 of 6. One cell's values scatter about the glass's.", "atoms_in_the_cell": {"Hf": 13, "La": 23, "O": 63, "Ta": 1}, "structure": {"method": "A learned potential's quench, last relaxed in r²SCAN+rVV10 by our DFT code.", "cubic_cell_side_angstrom": 11.382, "positions_angstrom": {"Hf": [[0.1, 11.0, 9.29], [7.0, 4.52, 9.4], [5.35, 10.3, 11.09], [3.74, 0.52, 8.66], [4.11, 7.04, 4.91], [10.09, 4.8, 8.66], [1.94, 4.11, 2.5], [1.98, 8.95, 10.92], [9.62, 0.17, 6.8], [4.06, 1.47, 4.93], [7.76, 3.68, 1.6], [9.93, 5.05, 3.56], [7.25, 6.8, 6.24]], "La": [[1.99, 4.84, 10.36], [5.15, 4.39, 3.34], [1.33, 5.63, 6.08], [6.85, 0.39, 2.18], [7.69, 3.51, 6.03], [7.89, 8.61, 9.48], [0.91, 2.38, 7.33], [1.48, 10.15, 5.73], [7.42, 7.86, 2.41], [4.34, 3.98, 7.46], [2.24, 0.62, 1.8], [7.85, 1.22, 9.55], [9.89, 8.22, 4.99], [10.16, 6.42, 0.25], [1.14, 7.61, 2.72], [4.77, 2.7, 11.25], [6.57, 10.25, 6.04], [4.25, 9.65, 3.22], [4.75, 6.66, 0.56], [10.0, 10.09, 0.74], [10.75, 2.41, 0.58], [10.02, 0.56, 3.76], [4.23, 7.97, 8.43]], "O": [[5.6, 0.13, 4.18], [8.8, 5.79, 5.38], [6.46, 8.24, 7.58], [1.07, 5.56, 1.33], [8.63, 3.48, 8.45], [8.73, 1.8, 1.8], [2.53, 8.25, 4.39], [1.76, 0.25, 8.2], [8.97, 10.36, 5.34], [4.86, 7.22, 2.96], [4.46, 0.28, 6.83], [0.02, 0.7, 5.68], [7.28, 3.19, 11.0], [5.83, 5.88, 5.16], [11.36, 0.55, 1.92], [11.38, 6.29, 4.35], [0.13, 3.7, 3.37], [10.51, 1.18, 8.33], [10.89, 4.33, 6.91], [7.35, 10.68, 10.96], [0.08, 9.54, 3.9], [9.61, 6.88, 2.67], [1.23, 10.86, 11.0], [8.13, 3.96, 3.63], [4.52, 0.34, 1.01], [7.44, 8.24, 4.82], [11.31, 6.5, 9.22], [10.09, 0.53, 10.67], [2.93, 7.14, 10.38], [3.31, 2.37, 9.35], [8.73, 1.6, 5.69], [3.72, 4.61, 1.22], [6.14, 2.88, 8.46], [0.56, 7.81, 6.57], [5.45, 2.95, 5.29], [6.71, 5.47, 1.54], [2.84, 5.39, 4.0], [5.08, 4.99, 10.01], [2.07, 4.5, 8.13], [9.65, 4.46, 1.46], [3.57, 6.4, 6.78], [6.02, 2.67, 1.99], [2.96, 9.05, 1.29], [3.71, 10.06, 9.73], [1.32, 8.99, 8.95], [8.6, 10.22, 2.58], [9.29, 7.66, 7.51], [5.65, 8.33, 10.36], [11.15, 3.91, 10.05], [8.59, 5.82, 9.77], [1.74, 2.75, 0.91], [2.8, 11.36, 4.13], [10.22, 9.29, 9.68], [2.91, 2.48, 6.23], [10.93, 10.04, 7.37], [3.29, 2.58, 3.31], [0.35, 8.3, 0.53], [6.69, 5.37, 7.58], [5.9, 9.5, 1.57], [5.41, 0.64, 9.89], [4.72, 8.81, 5.57], [8.0, 10.93, 7.93], [8.6, 8.09, 0.35]], "Ta": [[11.05, 8.14, 8.23]]}}, "density": {"method": "The volume that VASP's r²SCAN+rVV10 gave after the learned potential's quench.", "known_error": "It was 4% from the measured density (root mean square) in 45 oxide glasses and dense films.", "g_per_cm3": 7.55}, "thermal_conductivity": {"method": "Calculated by the harmonic theory of Allen and Feldman, in r²SCAN+rVV10 without spin, by our plane-wave PAW DFT code. That relaxed the cell's atoms again at its volume, to 0.003 eV/Å, and found its force constants by perturbation theory, at 500 eV and Γ. They were interpolated to 4×4×4 wavevectors, with the long-ranged forces of the Born charges. A mode's diffusivity sums its couplings to the others by the heat flux, and we gave that sum's delta function a Gaussian's standard deviation of 0.9 meV, which is four spacings of the lower half of the modes. The modes have Bose–Einstein statistics, and the structure is frozen at every temperature. Anharmonicity, the long free paths of sound waves, any electrons' heat and a film's interfaces are left out.", "known_error": "It usually reads low, and it failed its check on films. For about 55 bulk oxide glasses at room temperature, it gave a median 0.8 of the measured value, and 0.65 to 1.1 for eight in ten. About a quarter of those were measured as diffusivities, which we multiplied by our own heat capacities. For 19 oxide and nitride films the median was 0.8 too, but that range was 0.5 to 1.6, and it predicted the changes between one laboratory's films no better than assuming none. In–Zn and In–Ga–Zn oxides read 0.45 to 0.75, and no oxide of Hf or Zr could be checked. Other temperatures are nearly unchecked, and the cold values can be much lower still, as Si₃N₄'s was at 100 K.", "cautions": ["Some of these results are doubtful; see the notes after them."], "at_300_k_w_per_m_k": 0.799, "along_x_y_and_z_at_300_k_w_per_m_k": [0.83, 0.774, 0.793], "by_temperature_w_per_m_k": {"100 K": 0.448, "150 K": 0.59, "200 K": 0.689, "250 K": 0.755, "300 K": 0.799, "400 K": 0.852, "500 K": 0.88, "600 K": 0.896}, "notes_on_the_results": {"cautions": ["In this cell, the Bragg reflections are near or over our limit for a glass, so there may be some crystalline order.", "In this cell, some interpolated modes away from Γ are imaginary, and are left out."]}}, "dielectric_response": {"method": "Perturbation theory in r²SCAN+rVV10 by our DFT code, on a shifted 2×2×2 mesh, with the ions' part from the harmonic modes at Γ. One soft mode can dominate that part in a cell.", "known_error": "These weren't themselves checked against measurements. In 356 oxide cells both constants were a median 2% above those of a method in VASP, whose static constant erred by about 25% against measured oxides. That one was 1.6 to 1.8 times too high for five of nine films with much La or Zr, and only 0.4 to 0.6 of the four highest measured constants, those of Nb₂O₅, SrTa₂O₆, LaLuO₃ and a bismuth borate.", "electronic_dielectric_constant": 4.4, "static_dielectric_constant": 30.7, "mean_born_charges_e": {"Hf": 4.89, "La": 4.19, "O": -2.63, "Ta": 5.93}}, "run_times": ["r²SCAN+rVV10 relaxation, perturbation theory with a field and Allen–Feldman sums in our DFT code (100 atoms): 874 s on 16 vCPUs (AMD EPYC)."]}